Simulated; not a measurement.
{"formula": "C12H20Cl2PtS2", "space_group": "P2_1/c", "property": "orbital make-up of the electronic states", "method": {"name": "r²SCAN+rVV10, with Löwdin's projections of the states", "program": "our DFT code", "known_error": "In our tests on 61 crystals, our DFT code and VASP agreed within 0.05 eV on a centre and 1 point on a share nine times in ten, but another choice of orbitals often changes a share by 10 to 60% of itself, and typically moves a centre by 0.1 eV, or by 0.3 for an early metal's d and 0.7 for a metal's p."}, "notes": ["Our DFT code projects the states on free atoms' orbitals, made orthogonal by Löwdin's method, and our own script averages over energy, so counts and shares are approximate.", "A shell's centre is the mean energy of the middle 80% of its filled states, over all its element's atoms, and its marks are the means around their 10% and 90% points. Its count includes its share of the bonds, so a formally empty shell has one too.", "Energies are from the valence-band top, and states are counted down to −12 eV, or −17 for C 2p, S 3p and Cl 3p. A shell may have gaps between its marks, so its centre is a mean and needn't be a level. Weight in a distant band can pull a mark far out, and the centre too.", "The shares of the highest filled and the lowest empty state are means over any states that are degenerate with them. Those within 0.3 eV can differ, since a flatter band nearby can outweigh that state.", "The rest of the states lies in shells that aren't named, such as most elements' outer s, or in no orbital, as between the atoms. Most metals' empty p shells aren't projected on, so their neighbours' counts and shares take in part of that weight.", "These states are calculated without spin–orbit coupling, which would split Pt 5d.", "The remaining notes are on the crystal's structure and ground state.", "In a crystal of molecules, the gap in r²SCAN+rVV10 was typically 35 to 45% narrower than by G₀W₀ in our tests.", "With spin–orbit coupling a gap in r²SCAN+rVV10 is usually too narrow, so it needn't be nearer the real one than the gap without."], "structure": {"cell": {"a": 7.715, "b": 11.926, "c": 10.467, "beta": 131.2}, "sites": [["Pt", "2a", 0, 0, 0], ["C", "4e", 0.2669, 0.2404, 0.2536], ["C", "4e", 0.2792, 0.6704, 0.1201], ["C", "4e", 0.3274, 0.2427, 0.1388], ["C", "4e", 0.3413, 0.6658, 0.0056], ["C", "4e", 0.4001, 0.1416, 0.3744], ["C", "4e", 0.4967, 0.1467, 0.199], ["H", "4e", 0.0828, 0.229, 0.1792], ["H", "4e", 0.1467, 0.609, 0.0798], ["H", "4e", 0.1741, 0.2318, 0.0052], ["H", "4e", 0.2154, 0.7532, 0.1173], ["H", "4e", 0.2408, 0.6012, 0.9084], ["H", "4e", 0.3062, 0.7457, 0.9413], ["H", "4e", 0.3181, 0.1822, 0.8267], ["H", "4e", 0.3357, 0.1105, 0.4339], ["H", "4e", 0.4098, 0.1784, 0.6524], ["H", "4e", 0.4822, 0.6192, 0.3891], ["S", "4e", 0.3755, 0.0321, 0.2383], ["Cl", "4e", 0.1274, 0.5252, 0.3538]], "relaxed_in": "r²SCAN+rVV10", "starting_structure": "a measured one from the Crystallography Open Database"}, "values": {"filled_shells": {"Pt 5d": {"electrons_per_atom": 8.7, "centre_eV": -1.84, "lower_mark_eV": -4.8, "upper_mark_eV": -0.2}, "C 2p": {"electrons_per_atom": 3.2, "centre_eV": null, "lower_mark_eV": null, "upper_mark_eV": -2.4}, "H 1s": {"electrons_per_atom": 0.7, "centre_eV": -5.26, "lower_mark_eV": -9.6, "upper_mark_eV": -2.3}, "S 3p": {"electrons_per_atom": 3.9, "centre_eV": null, "lower_mark_eV": null, "upper_mark_eV": -1.0}, "Cl 3p": {"electrons_per_atom": 5.5, "centre_eV": -2.16, "lower_mark_eV": -4.5, "upper_mark_eV": -0.3}}, "shares_within_0.3_eV_of_the_valence_band_top_percent": {"Pt 5d": 53, "Cl 3p": 45, "C 2p": 1, "the rest": 1}, "shares_within_0.3_eV_of_the_conduction_band_bottom_percent": {"Pt 5d": 40, "Cl 3p": 26, "S 3p": 20, "C 2p": 2, "H 1s": 2, "the rest": 10}, "shares_of_the_highest_filled_state_percent": {"Pt 5d": 52, "Cl 3p": 45, "C 2p": 2, "the rest": 1}, "shares_of_the_lowest_empty_state_percent": {"Pt 5d": 39, "Cl 3p": 26, "S 3p": 18, "H 1s": 3, "C 2p": 2, "the rest": 12}}, "ground_state": {"method": "r²SCAN+rVV10", "program": "our DFT code", "energy_above_hull_meV_per_atom": 73, "magnetic_order": "none"}, "notes_on_the_results": {"notes": ["Part of C 2p lies far down, among the s bands, which pull its lower mark down to −10.4 eV, and can pull its centre too, which comes out at −5.04 eV, so neither is given as a value.", "Part of S 3p lies far down, among the s bands, which pull its lower mark down to −8.2 eV, and can pull its centre too, which comes out at −3.62 eV, so neither is given as a value.", "The remaining notes are on the crystal's structure and ground state.", "Its volume ends 6% smaller than in the measured structure from which it began. The calculation leaves out thermal and zero-point expansion."]}, "run_times": {"this_property": ["Our DFT code, r²SCAN+rVV10 single point with density of states (74 atoms, 48 k-points, 280-point k-mesh for the density of states): 1.7 min on 16 vCPUs (AMD EPYC)."]}}